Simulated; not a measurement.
{"formula": "CuSeO4", "space_group": "C222_1", "property": "relaxed structure and formation energy", "method": {"name": "r²SCAN", "program": "dft", "known_error": "On oxides and halides in our tests, it missed measured formation enthalpies by 0.07 eV per atom and volumes by 1% on average. Its competing phases and elements may have used any of our builds. Put on one zero, their energies agreed within 0.13 meV per atom in nine of ten, but about one magnetic run in fifty ended in another state."}, "notes": ["The hull is built from a list of measured and predicted phases of these elements, in the same method. Most of those were relaxed by a learned potential and then loosely by DFT, which in a few left the potential's cell as it was.", "In our tests the cohesive energies of 22 transition metals missed by 0.4 eV per atom on average, and a compound carries its elements' errors in proportion.", "A label such as O1 counts that element's sites, in the structure's order.", "The formation energy is relative to fcc Cu, trigonal Se and O₂ molecules.", "r²SCAN binds monovalent Cu in oxides too weakly against divalent Cu and the metal, by about 0.1 eV for each Cu atom in our test against measurement. So it makes Cu₂O unstable against CuO and Cu, though the real one is stable.", "r²SCAN can choose the wrong magnetic order, or give one to a crystal that really has none."], "caution": "Some of these results are doubtful; see the notes after them.", "values": {"formation_energy_eV_per_atom": -0.639, "energy_above_hull_meV_per_atom": 54, "cohesive_energy_eV_per_atom": 3.6, "band_gap_eV": 1.24, "gap_is_direct": false, "least_direct_gap_eV": 1.33, "density_g_per_cm3": 4.09, "volume_Å3_per_atom": 13.99, "magnetic_order": "ferromagnetic", "kind_of_order_is_decided_in_this_method": false, "net_moment_μB_per_formula_unit": 1.0, "dimensions_of_bonding": 3, "is_polar": false, "nearest_neighbours_Å": {"Se–O": 1.64, "Cu–O": 1.93}, "neighbours": {"Cu": "4 O (2 at 1.93 and 2 at 1.94 Å) [CuO₄, with angles of 86, 93, 111 and 142°]", "Se": "4 O (2 at 1.64 and 2 at 1.66 Å) [SeO₄ tetrahedron, angles 106 to 112°]", "O1": "1 Se at 1.66 Å and 1 Cu at 1.94 Å (Se–O–Cu 121°)", "O2": "1 Se at 1.64 Å and 1 Cu at 1.93 Å (Se–O–Cu 136°)"}, "lowest_mixture_of_other_formulas": [{"formula": "CuSeO3", "space_group": "Pbca", "share_of_atoms": 0.833, "formation_energy_eV_per_atom": -0.789, "structure_is_from": "the Materials Project"}, {"formula": "O2", "space_group": "C2/m", "share_of_atoms": 0.167, "formation_energy_eV_per_atom": -0.028, "structure_is_from": "the Materials Project"}], "energy_above_that_mixture_meV_per_atom": 23}, "measured": ["Measured on CuSeO4 (phase not stated): formation enthalpy -114.36 kcal/mol (298 K).", "Measured on CuSeO4 (phase not stated): formation enthalpy -114.36 kcal/mol, or -0.82652 eV/atom (298 K).", "Measured on CuSeO4 (phase not stated): formation enthalpy -480.33 kJ/mol (single crystal, 298 K, solution calorimetry)."], "structure": {"cell": {"a": 5.318, "b": 8.186, "c": 7.712}, "sites": [["Cu", "4b", 0, 0.2066, 0.25], ["Se", "4a", 0.394, 0, 0], ["O", "8c", 0.074, 0.3415, 0.0493], ["O", "8c", 0.2204, 0.0344, 0.1727]], "relaxed_in": "r²SCAN", "before_relaxation": {"source": "a calculated one from the Alexandria database", "space_group": "C222_1", "cell": {"a": 5.609, "b": 8.261, "c": 7.876}, "sites": [["Cu", "4b", 0, 0.2071, 0.25], ["Se", "4a", 0.3785, 0, 0], ["O", "8c", 0.0548, 0.3408, 0.0496], ["O", "8c", 0.2131, 0.0347, 0.1738]]}}, "notes_on_the_results": {"notes": ["DFT reaches this structure both by itself and after a learned potential has taken the relaxation's first steps. No distortion of lower symmetry was looked for, except any that an order of spins or orbitals brings, so the crystal may be unstable against one.", "Through its 4 O, Cu shares corners with 4 Se. Through its 4 O, Se shares corners with 4 Cu.", "The crystal lies 54 meV per atom above another structure of this formula, one from the Materials Project in space group Pnma. That structure has a formation energy of −0.693 eV per atom and 12.3 Å³ per atom, and is listed with 24 atoms in its primitive cell. On its own mesh of k-points, that structure's gap is 1.2 eV in r²SCAN (a full calculation may find another magnetic order, and a gap that differs by about 1 eV). The Materials Project or the COD lists a sample in that space group.", "The magnetic order is undecided, since the lowest states are too close to rank with confidence.", "The gap depends on the order: in r²SCAN and on the same k-points, another state, with opposed spins and no net moment, has a gap that is 0.10 eV wider.", "The band gap is indirect, from the zone-boundary point k = (0, 1, 0) to a point near k = (0, 0.25, 0). Both edges of the gap belong to the minority spin. The least direct gap within one spin lies at the zone-boundary point k = (0, 1, 0). Here k is in the reciprocal axes of the conventional cell.", "Without a U, the gap in r²SCAN of a compound with moments on an open d shell can be several times too narrow."]}, "run_times": {"relaxation_and_ground_state": ["The learned potential PET-MAD, first guess at the structure, which DFT may not use (12 atoms): 11 s on 4 vCPUs (AMD EPYC).", "r²SCAN single point, 15 runs: from 9 s (12 atoms, 48 k-points, light settings) to 42 s (12 atoms, 240 k-points, spin-polarised) on 4 vCPUs, summing to 4.3 min.", "r²SCAN single point, 5 runs (spin-polarised): from 11 s (24 atoms, 32 k-points, light settings) to 1.9 min (48 atoms, 64 k-points) on 16 vCPUs (AMD EPYC), summing to 3.1 min.", "r²SCAN relaxation (12 atoms, 63 k-points, spin-polarised, 7 steps): 14 s on 16 vCPUs (AMD EPYC).", "r²SCAN relaxation (12 atoms, 32 k-points, spin-polarised, 7 steps): 29 s on 4 vCPUs (AMD EPYC).", "r²SCAN single point with band energies, 2 runs (12 atoms, 256 k-points, spin-polarised): 13 s (bands at 13 k-points) and 30 s (bands at 96 k-points) on 16 vCPUs (AMD EPYC).", "Together these used 86 vCPU-minutes."]}}